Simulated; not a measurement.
{"material": "AlN with Y on 16.7% of the cation sites, as a (0001) film at +1% biaxial strain", "series": ["AlN with 8 X on cation sites, in a cell of 48 formula units, as a film at +1% strain: the element X changes", "AlN with n Y on cation sites, in a cell of 48 formula units, as a film at +1% strain: the number n changes", "AlN with 8 Y on cation sites, in a cell of 48 formula units, as a film: the strain changes", "Wurtzites with 8 Y on cation sites, in a cell of 48 formula units, as a film at +1% strain: the host changes"], "method": "Plane-wave PAW DFT in our DFT code, with static nuclei, in a neutral periodic cell of 48 formula units, Al40Y8N48. Structures were searched with the learned potential PET-MAD, which also proposed the steps, and relaxed on r²SCAN+rVV10's forces at the k-point (¼, ¼, ¼). Values in r²SCAN, PBEsol and LDA are each relaxed again in that functional, on its own lattice, and HSE06's are single points on the r²SCAN+rVV10 structures. Energies, gaps and charges are taken on four k-points that include Γ, after a search for lower electronic states, which also tries spin in the main method, and in the others if the gap is narrow. A gap is between the last filled and the first empty level there, a defect's included. The smooth cutoff is centred at 570 eV, or 510 eV in HSE06. The film is a bulk cell with no surfaces, whose plane is held at this strain from the same composition's stress-free wurtzite phase (positive is tensile). Its height is free. The cations are in one fixed quasi-random arrangement. Coordinations are Hoppe's effective ones, with their weighted bond lengths. The layered structure is the wurtzite's own cell, relaxed with each column's mean buckling held at zero, so it needn't be a minimum. Two cells' levels are lined up by the mean electrostatic potential at their N atoms. There is no vibrational, surface or interface energy.", "known_errors": ["The checks against measurements give mean differences, for r²SCAN+rVV10 unless another method is named. Our marks were set beforehand. A value's is in brackets, and changes between compositions or stresses have to be within 50% of their size, with 80% going the right way.", "The lattice constant a, against AlScN and GaScN films: 0.8% off on 13 values (mark 1%); the changes are 31% off; 9 of 9 go the right way. This met our marks.", "The ratio c/a, against AlScN, AlBN, GaScN and ZnMgO films: 0.9% off on 20 values (mark 1.5%); the changes are 33% off; 12 of 12 go the right way. This met our marks.", "The HSE06 gap, against AlScN, AlBN, AlYN and ZnMgO films: 12% off on 13 values (mark 10%); the changes are 39% off; 7 of 8 go the right way. This missed our marks.", "The dopant's share past which rock salt is lower than wurtzite, against where it first appears in films: 33% off on 4 values (mark 25%). This missed our marks. It's 49% against 35 to 40% in AlScN, 37% against 58% in ZnMgO, and 19% against 30% in AlCrN.", "Other dopants weren't checked, nor the effects of vacancies or strain.", "VASP's r²SCAN+rVV10 differs by 1% on 7 energies (of 339 meV per formula unit on average).", "In undoped crystals, on 33 energies (of 350 meV per formula unit on average), the differences from the RPA are 3% for r²SCAN+rVV10, 5% for r²SCAN, 9% for PBEsol, 6% for LDA and 4% for HSE06.", "A doped cell's stress-free phases are searched twice, the second time harder. So a lower form may remain.", "Another quasi-random arrangement of the dopants changed 36 energies between phases by 5% on average, and 27 meV per formula unit at most."], "energy_over_the_wurtzite_phase_meV_per_formula_unit": {"layered hexagonal (held flat)": {"r²SCAN+rVV10": 336.2, "r²SCAN": 340.8, "PBEsol": 292.7, "LDA": 299.0, "HSE06": 328.8, "methods_agree_on_the_sign": "yes"}}, "lowest_of_these": {"r²SCAN+rVV10": "wurtzite", "r²SCAN": "wurtzite", "PBEsol": "wurtzite", "LDA": "wurtzite", "HSE06": "wurtzite"}, "changes": {"from": "AlN with Y on 16.7% of the cation sites, as a (0001) film at 0% biaxial strain", "the layered hexagonal (held flat) phase's energy over the wurtzite phase's, in meV per formula unit": {"r²SCAN+rVV10": -63.0, "r²SCAN": -61.3, "PBEsol": -62.6, "LDA": -65.3, "HSE06": -62.0, "methods_agree_on_the_sign": "yes"}, "the wurtzite phase's gap, in eV": {"r²SCAN+rVV10": -0.06, "r²SCAN": -0.06, "PBEsol": -0.05, "LDA": -0.06, "HSE06": -0.07, "methods_agree_on_the_sign": "yes"}, "the wurtzite phase's last filled and first empty levels, in eV": {"HSE06": [0.01, -0.06]}}, "phases": {"wurtzite": {"search": "PET-MAD relaxed 17 starts, of which 17 kept this phase, and r²SCAN+rVV10 refined 1.", "r²SCAN+rVV10": {"a_A": 3.256, "c_A": 5.033, "c_over_a": 1.546, "mean_u": 0.3906, "least_and_most_buckling_of_a_column_A": [0.16, 0.66], "volume_per_cation_site_A3": 23.11, "by_element": {"Al": {"coordination": 4.0, "bond_A": 1.915, "bader_charge_e": 2.49}, "Y": {"coordination": 4.1, "bond_A": 2.219, "bader_charge_e": 1.98}, "N": {"coordination": 3.7, "bond_A": 1.933, "bader_charge_e": -2.4}}, "mean_stress_in_the_plane_GPa": 3.5}, "r²SCAN": {"a_A": 3.26, "c_A": 5.043}, "PBEsol": {"a_A": 3.263, "c_A": 5.027}, "LDA": {"a_A": 3.238, "c_A": 4.985}, "gap_eV": {"r²SCAN+rVV10": 3.82, "r²SCAN": 3.84, "PBEsol": 3.2, "LDA": 3.35, "HSE06": 4.58}}, "layered hexagonal (held flat)": {"r²SCAN+rVV10": {"a_A": 3.256, "c_A": 4.597, "c_over_a": 1.412, "mean_u": 0.5, "least_and_most_buckling_of_a_column_A": [0.0, 0.0], "volume_per_cation_site_A3": 21.1, "by_element": {"Al": {"coordination": 3.5, "bond_A": 1.861, "bader_charge_e": 2.51}, "Y": {"coordination": 4.5, "bond_A": 2.178, "bader_charge_e": 1.95}, "N": {"coordination": 3.3, "bond_A": 1.879, "bader_charge_e": -2.42}}, "mean_stress_in_the_plane_GPa": -19.6}, "r²SCAN": {"a_A": 3.26, "c_A": 4.618}, "PBEsol": {"a_A": 3.263, "c_A": 4.567}, "LDA": {"a_A": 3.238, "c_A": 4.519}, "gap_eV": {"r²SCAN+rVV10": 2.51, "r²SCAN": 2.56, "PBEsol": 2.02, "LDA": 1.96, "HSE06": 3.2}, "last_filled_and_first_empty_levels'_shifts_from_the_wurtzite_phase_eV": {"HSE06": [1.23, -0.15]}}}, "r²SCAN+rVV10_structure_of_the_wurtzite_phase": {"cell_A": [[9.768, 0.0, 0.0], [0.0, 11.28, 0.0], [0.0, 0.0, 10.066]], "fractional_positions": {"Al": "0.0030 0.0006 0.0002; 0.1618 0.2468 0.9982; 0.9967 0.1612 0.2484; 0.1606 0.4078 0.2458; 0.9920 0.0003 0.5014; 0.1541 0.2510 0.4986; 0.9968 0.1660 0.7497; 0.1604 0.4086 0.7544; 0.0101 0.5053 0.9956; 0.1573 0.7560 0.0031; 0.0046 0.6758 0.2503; 0.1546 0.9243 0.2476; 0.9936 0.4992 0.5085; 0.1517 0.7586 0.5034; 0.9950 0.6688 0.7505; 0.1560 0.9222 0.7554; 0.3274 0.9992 0.0030; 0.4993 0.2515 0.0066; 0.3282 0.1753 0.2450; 0.5083 0.4000 0.2513; 0.5060 0.2428 0.4942; 0.3283 0.1578 0.7539; 0.3301 0.4891 0.0142; 0.4964 0.7541 0.9981; 0.5061 0.9263 0.2549; 0.5120 0.7555 0.5119; 0.4985 0.9195 0.7509; 0.8335 0.2508 0.9936; 0.6713 0.1592 0.2563; 0.6758 0.9969 0.5040; 0.8334 0.2498 0.5071; 0.6679 0.1639 0.7434; 0.8411 0.4195 0.7550; 0.6641 0.4990 0.9988; 0.8468 0.7514 0.9976; 0.8408 0.9201 0.2557; 0.6787 0.5009 0.5126; 0.8352 0.7493 0.5079; 0.6777 0.6733 0.7555; 0.8427 0.9143 0.7474", "Y": "0.3299 0.0042 0.4877; 0.5059 0.4012 0.7455; 0.3268 0.6729 0.2368; 0.3279 0.4902 0.4773; 0.3261 0.6714 0.7457; 0.6699 0.0019 0.9902; 0.8455 0.4125 0.2439; 0.6699 0.6737 0.2434", "N": "0.9972 0.0045 0.1896; 0.1565 0.2461 0.1870; 0.9938 0.1633 0.4418; 0.1289 0.4048 0.4312; 0.9975 0.0057 0.6909; 0.1622 0.2445 0.6928; 0.9977 0.1650 0.9390; 0.1666 0.4110 0.9452; 0.0296 0.5193 0.1812; 0.1463 0.7704 0.1870; 0.9966 0.6632 0.4434; 0.1387 0.9128 0.4337; 0.0036 0.5010 0.6996; 0.1373 0.7665 0.6902; 0.0043 0.6660 0.9380; 0.1648 0.9196 0.9462; 0.3301 0.0060 0.2047; 0.5052 0.2378 0.1951; 0.3277 0.1981 0.4311; 0.5322 0.4043 0.4479; 0.3252 0.9943 0.7078; 0.4951 0.2141 0.6784; 0.3322 0.1669 0.9471; 0.4947 0.4160 0.9630; 0.3356 0.4698 0.2114; 0.4992 0.7793 0.1795; 0.3321 0.6925 0.4711; 0.5240 0.9108 0.4429; 0.3144 0.4845 0.6933; 0.5236 0.7609 0.6986; 0.3276 0.6602 0.9791; 0.4772 0.9104 0.9362; 0.6728 0.9989 0.2105; 0.8315 0.2262 0.1817; 0.6733 0.1616 0.4470; 0.8341 0.4151 0.4653; 0.6735 0.9979 0.7031; 0.8329 0.2519 0.6967; 0.6627 0.1927 0.9288; 0.8400 0.4199 0.9516; 0.6515 0.4886 0.1832; 0.8562 0.7644 0.1852; 0.6703 0.6642 0.4641; 0.8349 0.9129 0.4481; 0.6887 0.5119 0.7026; 0.8370 0.7520 0.6959; 0.6700 0.6702 0.9521; 0.8584 0.9074 0.9333"}}, "run_times": ["one phase's search with PET-MAD, and its r²SCAN+rVV10 relaxations in our DFT code (96 atoms): 133 s on 4 vCPUs (AMD EPYC).", "one phase's search with PET-MAD, and its r²SCAN+rVV10 relaxations in our DFT code (96 atoms): 184 s on 8 vCPUs (AMD EPYC).", "one phase's r²SCAN+rVV10 relaxations in our DFT code as a clamped film, with starts and steps from PET-MAD (96 atoms): 94 s on 8 vCPUs (AMD EPYC).", "one route's r²SCAN+rVV10 relaxations and elastic bands in our DFT code, with starts and steps from PET-MAD (96 atoms): 795 s on 8 vCPUs (Intel Xeon).", "r²SCAN+rVV10 single points in our DFT code, with a search for lower electronic states and Bader charges (96 atoms): 1,087 s on 8 vCPUs (Intel Xeon).", "the phases, bands and saddle relaxed again in r²SCAN, in our DFT code, with steps from PET-MAD (96 atoms): 533 s on 8 vCPUs (Intel Xeon).", "r²SCAN single points in our DFT code, with a search for lower electronic states (96 atoms): 188 s on 8 vCPUs (Intel Xeon).", "the phases, bands and saddle relaxed again in PBEsol, in our DFT code, with steps from PET-MAD (96 atoms): 489 s on 8 vCPUs (Intel Xeon).", "PBEsol single points in our DFT code, with a search for lower electronic states (96 atoms): 122 s on 8 vCPUs (Intel Xeon).", "the phases, bands and saddle relaxed again in LDA, in our DFT code, with steps from PET-MAD (96 atoms): 572 s on 8 vCPUs (AMD EPYC).", "LDA single points in our DFT code, with a search for lower electronic states (96 atoms): 115 s on 8 vCPUs (Intel Xeon).", "HSE06 single points in our DFT code, with a search for lower electronic states (96 atoms): 23 s on one H100."]}